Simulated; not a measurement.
{"formula": "Zn2SiO4", "space_group": "I-42d", "property": "point defect", "of": {"defect": "O vacancy"}, "method": {"name": "HSE06 supercell at one k-point, with the atoms held where r²SCAN left them after a search in PBEsol, and corrected for its size", "program": "VASP 6.6.1, with our DFT code for the band gap and the permittivities, and pydefect 0.10.1 for the correction", "known_error": "Seven anion vacancies' levels were 0.5 eV from measured ones on average."}, "notes": ["Charges from +2 to 0 were calculated, in a supercell of 56 atoms whose images lie 9.5 Å apart. There, at one mean-value k-point, away from Γ, VASP relaxed eight defect structures with PBEsol, and then, with r²SCAN, the best at each charge that the defect held. A relaxation stops, often at its first step in the second functional, once it is predicted to gain under 4 meV more in the first or 8 meV in the second, and that gain is counted. One that runs out of steps may have up to 50 meV left. The size correction (after Kumagai and Oba) uses a static permittivity of 8.8 to 9.0 by axis.", "Only the nearest neighbours are listed, so longer bonds may be left out.", "The remaining notes are on the crystal's structure and ground state.", "The measured crystal that matches it was made under high pressure, and may be only metastable at normal pressure.", "A real form can lie above another if it is made at high pressure or temperature. DFT can also misrank two forms, as r²SCAN puts rutile above anatase, and hcp Co above bcc.", "The gap in r²SCAN is typically 20 to 30% too narrow, by our tests."], "caution": "Some of these results are doubtful; see the notes after them.", "values": {"host_band_gap_eV": 4.74, "stable_charges": [2, 0], "further_charges_may_be_stable": true, "transition_levels": [{"charges": "+2/0", "above_valence_band_eV": 2.9, "below_conduction_band_eV": 1.83}]}, "structure": {"cell": {"a": 7.013, "c": 6.441}, "sites": [["Zn", "8d", 0.3438, 0.25, 0.125], ["Si", "4a", 0, 0, 0], ["O", "16e", 0.0151, 0.693, 0.3921]], "relaxed_in": "r²SCAN", "starting_structure": "a measured one from the Crystallography Open Database"}, "ground_state": {"method": "r²SCAN", "program": "our DFT code", "energy_above_hull_meV_per_atom": 16, "magnetic_order": "none"}, "notes_on_the_results": {"notes": ["VASP then ran HSE06 on three of the defect's structures and on the perfect cell, with the atoms held. Those are the states that were stable in r²SCAN or might become so, and the hybrid hasn't tested any other charge. The valence-band top is the perfect cell's highest level, moved by r²SCAN's step from its k-point to the true top, and the gap of 4.7 eV is HSE06's by our DFT code.", "As the Fermi level rises through the gap, the defect's charge goes from +2 to 0. (+2/0) lies 2.90 eV above the valence-band top and 1.83 eV below the conduction-band bottom. It takes more than one electron at once (negative U), and there the charge +1 lies 0.55 eV higher. No negative state was found to be stable in the gap.", "Counting from the valence-band top, the study from r²SCAN's energies, in the same gap, has (+2/0) at 2.81 eV.", "At a charge of +2, one Si atom nearby moves 1.0 Å away from the site, and then has 4 O at 1.61 to 1.82 Å. At a charge of 0, its nearest Si (at first 1.64 Å away) moves about 0.15 Å inwards, and its 2 nearest Zn (at first 1.96 Å away) move about 0.3 Å inwards.", "No run was made at a negative charge, since the search stops where PBEsol shows no level of the defect's own for more electrons, so such a state isn't ruled out.", "HSE06 often makes so wide a gap too narrow, by a few tenths of an eV or, in the widest, by over 2 eV, so levels may lie further from one edge or both than is given, and one just inside the true gap may be missed.", "The remaining notes are on the crystal's structure and ground state.", "The crystal lies 16 meV per atom above another structure of this formula, a measured one (COD 9007627) in space group R-3."]}, "run_times": {"this_property": ["Our DFT code, r²SCAN single point (14 atoms, 4×4×4 k-mesh): 8 s on 4 vCPUs (AMD EPYC).", "Our DFT code, HSE06 single point with band energies (14 atoms, 32 k-points, bands at 1 k-point): 18 s on 16 vCPUs (AMD EPYC).", "Our DFT code, r²SCAN single point with band energies (14 atoms, 5×5×5 k-mesh, bands at 4 k-points): 11 s on 4 vCPUs (AMD EPYC).", "Our DFT code, r²SCAN DFPT Γ-point phonons, permittivity and Born charges with their ground state (14 atoms, 4×4×4 k-mesh, further k-points of its own for the field's response): 22 s on 16 vCPUs (AMD EPYC).", "pydefect, finite-size charge corrections, 8 runs: 1 to 3 s each on 4 vCPUs, summing to 17 s.", "Its runs, timed or not, include those on the perfect crystal, and the semilocal search for the defect's structures."]}}